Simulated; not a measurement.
{"material": "Fm-3m LuS(100) on P6₃/mmc Mo₂GaC(0001)", "family": "joints between two conductors", "design": {"substrate": "Mo2GaC", "film": "LuS", "fit": 1}, "method": "One abrupt interface between two stoichiometric slabs in vacuum, at 0 K, with the film strained to the substrate. Indices are on the axes of each space group's standard setting. Each crystal was relaxed beforehand in r²SCAN+rVV10 in VASP. The learned potential PET-MAD ranked its faces and endings, and with D3 chose the arrangement, and but for magnetic metals and some other magnets set the film's thinning and inner displacements and each slab's far face, which DFT holds as they are. r²SCAN+rVV10 in our DFT code (PAW, 480 eV, dipole correction) relaxed up to 6 Å on each side of the interface, and the same atoms of each slab alone, for up to three pairs of endings. The values are those of the pair with the highest work of separation less the cost of its two cuts, which is the potential's less what the bare slabs gain in DFT.", "check_against_measurements": {"summary": "The works were compared with published values for 30 pairs. The 6 pairs of solid elements, whose values rest on estimated surface energies, were 0.27 J/m² off (root mean square), but the 24 of a metal on a carbide, nitride or boride, mostly measured as liquid drops and then raised by 28% (the median by which the solid metals' calculated surface energies exceed their liquids' measured surface tensions), were 1.3 J/m² too high on average, and their differences hardly beat predicting none (1.15 against 1.26 J/m²). The work functions of 41 faces, nearly all of elements, were 0.31 eV off, and 0.11 eV too low on average. Works between other compounds, and the distance, are unchecked. About a fifth of the library was added after this comparison: most of its magnets, ordered alloys and semimetals, every crystal of over 24 atoms, and those with Pr, Nd or a noble gas.", "properties": {"work of separation": {"bar": "missed, with an error in a change of 1.18 J/m², against a bar of 0.45 and 1.44 for predicting no change", "least_change_taken_as_resolved": "1.45 J/m²"}, "contact potential": {"bar": "missed, with an error in a change of 0.41 eV, against a bar of 0.30 and 0.82 for predicting no change", "least_change_taken_as_resolved": "0.45 eV"}}}, "known_limit": "Where our DFT code holds a lanthanide's 4f shell in the core, it uses pslibrary's PAW files with an added f projector. That projector was set by agreement with VASP, so a repeat in VASP isn't wholly independent.", "warnings": ["The 4f electrons of Lu are held in the core, as for a trivalent atom, by pslibrary's PAW files with an added f projector that was set by agreement with VASP.", "Nothing tests how far the two crystals would react in time, or whether this interface could be grown. Other faces, endings or oxygen contents can give very different values."], "substrate": {"formula": "Mo2GaC", "space_group": "P6_3/mmc", "lattice_lengths_A": [3.046, 3.046, 13.104], "face": "(0001)", "cells_in_the_ending": 1, "outer_planes_before_relaxing": "Ga, Mo at 2.1 Å", "on_the_relaxed_bare_face": "each element's outermost atom lies at a depth of 0.0 Å for Ga, 2.1 Å for Mo and 3.3 Å for C", "bare_work_function_eV": 4.65}, "film": {"formula": "LuS", "space_group": "Fm-3m", "lattice_lengths_A": [5.339, 5.339, 5.339], "face": "(100)", "cells_in_the_ending": 1, "outer_planes_before_relaxing": "LuS, LuS at 2.7 Å", "on_the_relaxed_bare_face": "each element's outermost atom lies at a depth of 0.0 Å for S and 0.5 Å for Lu", "note": "The lattice lengths are the unstrained crystal's, and the bare levels the strained film's.", "bare_work_function_eV": 2.56}, "fit": "3 cells of LuS(100) on 5 of Mo₂GaC(0001), with [001] along [1-100], in 40.2 Å² and 70 atoms; the film is strained by −1.2% and −4.9% in the plane and +0.4% along its normal", "values": {"work_of_separation_J_per_m2": 2.57, "shortest_distance_across_A": 2.88, "contact_potential_eV": -2.09}, "standard_errors": {}, "definitions": {"work_of_separation_J_per_m2": "The energy to part the interface into two relaxed slabs, with the film still strained.", "shortest_distance_across_A": "The shortest distance between an atom of the substrate and one of the film.", "contact_potential_eV": "The film's work function less the substrate's, on the bare faces that join."}, "search": ["the learned potential PET-MAD, with D3's dispersion, relaxed 32 placings of 2 pairs of endings, and has a work of separation of 2.05 J/m² for this one", "Mo₂GaC ends, before relaxing and in one cell of its face, in Ga, Mo at 2.1 Å", "LuS ends, before relaxing and in one cell of its face, in LuS, LuS at 2.7 Å"], "other_endings": ["in the same DFT with Mo₂GaC ending in Mo, C at 1.2 Å, Mo at 2.3 Å, which ranks 0.15 J/m² behind: contact potential −2.19 eV and work of separation 2.44 J/m², with a bare work function of 4.75 eV for Mo₂GaC and S–Mo nearest across (its joined cell's furthest atom, of S, moved 0.59 Å)"], "bonding": "shortest distance across 2.88 Å (Lu–Ga, the film's atom first); contacts within 1.17 times their covalent radii and 0.7 Å of both atoms' shortest: Lu–Ga 22.4 per nm² at 2.88–3.19 Å", "structure": {"cell_A": [[0.0, 5.276, 0.0], [-7.615, -2.638, 0.0], [0.0, 0.0, 38.4]], "symbols": "Mo C Mo Ga Mo C Mo Ga Mo C Mo Ga Mo C Mo Ga Mo C Mo Ga Mo C Mo Ga Mo C Mo Ga Mo C Mo Ga Mo C Mo Ga Mo C Mo Ga Lu S Lu S Lu S Lu S Lu S Lu S Lu S Lu S Lu S Lu S Lu S Lu S Lu S Lu S Lu S", "substrate_atoms": 40, "positions_from_the_learned_potential_A": [[-6.09, 1.76, 6.6], [-6.09, 0.0, 7.69], [-4.57, 0.88, 8.93], [-6.09, 1.76, 11.01], [-4.57, 0.88, 13.1], [-6.09, 0.01, 14.27], [-6.09, 1.75, 15.46], [-4.54, 0.83, 17.59], [-3.04, 1.76, 6.6], [-3.05, 0.0, 7.69], [-1.52, 0.88, 8.93], [-3.05, 1.76, 11.01], [-1.52, 0.88, 13.1], [-3.05, 0.0, 14.26], [-3.04, 1.75, 15.45], [-1.29, 0.75, 17.56], [-4.57, -0.88, 6.6], [-4.57, 2.64, 7.69], [-3.04, 3.52, 8.93], [-4.57, -0.88, 11.01], [-3.05, 3.51, 13.1], [-4.57, 2.62, 14.29], [-4.57, -0.89, 15.41], [-3.16, 3.53, 17.58], [-7.61, -0.88, 6.6], [-7.61, -2.63, 7.69], [-6.09, -1.76, 8.93], [-7.62, -0.88, 11.01], [-6.09, -1.77, 13.1], [-7.61, 2.63, 14.27], [-7.6, -0.88, 15.41], [-6.02, -1.73, 17.59], [-1.52, 4.4, 6.6], [-1.52, 2.64, 7.69], [-7.61, 0.88, 8.93], [-1.52, 4.4, 11.01], [-7.61, 0.88, 13.1], [-1.53, 2.63, 14.27], [-1.53, 4.4, 15.41], [-0.22, 3.4, 17.56], [-2.1, 2.14, 31.41], [-2.1, -0.49, 31.8], [-2.1, -0.49, 28.92], [-2.1, 2.15, 28.84], [-2.1, 2.15, 26.21], [-2.1, -0.49, 26.21], [-2.1, -0.49, 23.51], [-2.1, 2.15, 23.48], [-2.1, 2.15, 19.95], [-2.08, -0.5, 20.86], [-7.18, 2.14, 31.41], [-7.18, -0.49, 31.8], [-7.18, -0.49, 28.92], [-7.18, 2.15, 28.84], [-7.18, 2.15, 26.21], [-7.18, -0.49, 26.21], [-7.18, -0.49, 23.52], [-7.18, 2.14, 23.48], [-7.17, 2.17, 19.96], [-7.19, -0.49, 20.86], [-4.64, -0.49, 31.41], [-4.64, 2.15, 31.8], [-4.64, 2.15, 28.92], [-4.64, -0.49, 28.84], [-4.64, -0.49, 26.21], [-4.64, 2.15, 26.21], [-4.64, 2.15, 23.53], [-4.64, -0.49, 23.46], [-4.63, -0.57, 20.08], [-4.63, 2.11, 20.88]], "relaxed_positions_A": [[-6.09, 1.76, 6.6], [-6.09, 0.0, 7.69], [-4.57, 0.88, 8.93], [-6.09, 1.76, 11.01], [-4.57, 0.89, 13.1], [-6.09, 0.02, 14.27], [-6.09, 1.75, 15.47], [-4.53, 0.91, 17.64], [-3.04, 1.76, 6.6], [-3.05, 0.0, 7.69], [-1.52, 0.88, 8.93], [-3.05, 1.76, 11.01], [-1.52, 0.89, 13.09], [-3.05, 0.02, 14.26], [-3.05, 1.75, 15.46], [-1.27, 0.71, 17.6], [-4.57, -0.88, 6.6], [-4.57, 2.64, 7.69], [-3.04, 3.52, 8.93], [-4.57, -0.88, 11.01], [-3.05, 3.52, 13.09], [-4.57, 2.62, 14.29], [-4.57, -0.88, 15.41], [-3.16, 3.62, 17.61], [-7.61, -0.88, 6.6], [-7.61, -2.63, 7.69], [-6.09, -1.76, 8.93], [-7.62, -0.88, 11.01], [-6.09, -1.76, 13.09], [-7.61, 2.63, 14.27], [-7.6, -0.88, 15.42], [-6.02, -1.67, 17.61], [-1.52, 4.4, 6.6], [-1.52, 2.64, 7.69], [-7.61, 0.88, 8.93], [-1.52, 4.4, 11.01], [-7.62, 0.89, 13.09], [-1.53, 2.63, 14.27], [-1.55, 4.4, 15.42], [-0.28, 3.36, 17.6], [-2.08, 2.14, 31.51], [-2.08, -0.49, 31.9], [-2.08, -0.49, 29.02], [-2.08, 2.15, 28.94], [-2.08, 2.15, 26.31], [-2.08, -0.49, 26.31], [-2.08, -0.49, 23.58], [-2.08, 2.15, 23.57], [-2.09, 2.17, 19.94], [-2.06, -0.48, 20.93], [-7.16, 2.14, 31.51], [-7.16, -0.49, 31.9], [-7.16, -0.49, 29.02], [-7.16, 2.15, 28.94], [-7.16, 2.15, 26.31], [-7.16, -0.49, 26.31], [-7.16, -0.49, 23.57], [-7.16, 2.15, 23.57], [-7.14, 2.19, 19.96], [-7.17, -0.48, 20.93], [-4.62, -0.49, 31.51], [-4.62, 2.14, 31.9], [-4.62, 2.14, 29.02], [-4.62, -0.49, 28.94], [-4.62, -0.49, 26.31], [-4.62, 2.15, 26.31], [-4.62, 2.14, 23.6], [-4.62, -0.5, 23.57], [-4.61, -0.59, 20.11], [-4.61, 2.1, 20.97]], "largest_force_eV_per_A": 0.026}, "run_times": ["structure search with the learned potential PET-MAD and D3 (70 atoms): 82 s on 16 vCPUs (Intel Xeon).", "r²SCAN+rVV10 relaxation of a slab in our DFT code, 3 runs (30 to 70 atoms): 43 to 331 s each on 16 vCPUs (AMD EPYC).", "r²SCAN+rVV10 single point of a slab in our DFT code, 3 runs (30 to 70 atoms): 62 to 335 s each on 16 vCPUs (AMD EPYC, Intel Xeon).", "r²SCAN+rVV10 relaxation of a slab in our DFT code, 2 runs (40 atoms): 41 to 127 s each on 16 vCPUs (Intel Xeon).", "r²SCAN+rVV10 single point of a slab in our DFT code, 2 runs (40 atoms): 26 to 33 s each on 16 vCPUs (AMD EPYC)."]}